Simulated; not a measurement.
{"formula": "PdNpCl6", "space_group": "C2/m", "property": "refractive index and optical absorption", "method": {"name": "r²SCAN+rVV10 by independent particles, moved to HSE06's gap, without excitons, local fields, phonons or spin–orbit coupling", "program": "dft", "known_error": "We have no test on magnets, and in our tests on 54 other crystals with direct gaps over 1.2 eV, it missed the refractive index measured below the gap by 3% on average."}, "notes": ["Spin–orbit coupling, which is left out, splits a partly filled f shell, and may change the gap and this spectrum markedly.", "The onsets share the error of HSE06's gap. We have no test on such magnets, and in our tests on four magnetic dioxides of actinides HSE06 missed the measured gap by 0.3 eV on average.", "The remaining notes are on the crystal's structure and ground state.", "A partly filled 5f shell has several states in r²SCAN, and a calculation can end in one that is up to 0.1 eV per atom above the lowest, with another gap and another ranking of the magnetic orders.", "The ground state's moments on neptunium are the spins alone, without the orbital moments that spin–orbit coupling brings. The real moments on neptunium, and their order, may be quite different, or they may vanish.", "r²SCAN puts the filled 5f levels of neptunium too high and the empty ones too low, so the real gap may be much wider than r²SCAN's, as it was by 1.5 to 2 eV in our tests of three dioxides.", "r²SCAN+rVV10 can choose the wrong magnetic order, or give one to a crystal that really has none."], "caution": "Some of these results are doubtful; see the notes after them.", "values": {"refractive_index_at_long_wavelengths": 2.03, "electronic_permittivity": 4.1, "refractive_index_at_589_nm": 2.15, "refractive_index_at_589_nm_by_polarisation": {"along b": 2.06, "at 14° from a": 2.17, "at 19° from c": 2.21}, "birefringence_at_long_wavelengths": 0.109, "birefringence_at_589_nm": 0.154, "abbe_number": null, "onset_of_direct_absorption_at_1_per_μm_eV": 2.72, "onset_above_band_gap_eV": 0.16, "onset_of_direct_absorption_at_10_per_μm_eV": 2.86, "direct_absorption_at_589_nm_per_μm": 0, "efficiency_of_an_ideal_solar_cell_0.5_μm_thick_by_direct_absorption_percent": 8.6}, "structure": {"cell": {"a": 6.648, "b": 10.507, "c": 7.267, "beta": 122.39}, "sites": [["Pd", "2a", 0, 0, 0], ["Np", "2c", 0, 0, 0.5], ["Cl", "4i", 0.4477, 0, 0.7268], ["Cl", "8j", 0.011, 0.1631, 0.224]], "relaxed_in": "r²SCAN+rVV10", "starting_structure": "a calculated one from the Alexandria database"}, "ground_state": {"method": "r²SCAN+rVV10", "program": "dft", "energy_above_hull_meV_per_atom": 38, "magnetic_order": "antiferromagnetic"}, "notes_on_the_results": {"notes": ["Every transition is moved up by 1.37 eV, which makes the least direct gap 2.57 eV, as in HSE06. That is also its band gap.", "The transition across r²SCAN+rVV10's least direct gap is forbidden or nearly so: its Kane energy 2|p|²/m is under 0.01 eV. The first transition at that point whose mean Kane energy is 1 eV or more lies 2.75 eV higher.", "Some polarisation reaches 1 per μm at 2.66 eV, and at 2.79 eV all of them do, a spread of 0.13 eV. The first polarisation lies along b and the last nearly perpendicular to the bc plane, 90° apart.", "Up to 10 eV, the mean ε₂, smoothed by 0.1 eV, has 5 peaks, of which the lowest in energy and the most prominent are 3.0 at 3.4 eV, 2.5 at 4.5 eV, 4.0 at 5.6 eV and 5.2 at 6.4 eV.", "The mean index rises by 0.1621 from 656 to 486 nm, for an Abbe number of 7.1, which doesn't count, since the crystal absorbs at or near those wavelengths.", "Sunlight (AM1.5G) offers 5.4 mA/cm² above the band gap of 2.57 eV, of which a film 500 nm thick on a mirror, with no reflection at its front, absorbs 4.1. With only the radiative loss of a perfect absorber with that gap, a film's efficiency would be 8.6%. That is as uncertain as the absorption near the edge.", "The shift exceeds the gap that it corrects, so the strength of the absorption near the edge is uncertain. Where that absorption is strong, the index is uncertain too, even at long wavelengths. In a magnet one shift for all transitions is crude, and those within an ion's own shell, which colour many such crystals, are missing. Local fields would lower the index and the absorption most for light polarised perpendicular to its chains. With Np, spin–orbit coupling could lower the edge by anything from almost nothing to about 1.2 eV, and no value from this spectrum is corrected for that. If p, d or f levels of Np form a band edge, spin–orbit coupling mixes them, which can brighten a weak or forbidden transition, though not one that parity forbids, and can shrink the spread between polarisations. r²SCAN+rVV10 misplaces the f levels of Np, so the transitions from or to them are unreliable."]}, "run_times": {"this_property": ["HSE06 single point with band energies (16 atoms, 24 k-points, bands at 6 k-points, spin-polarised): 11 min on 16 vCPUs (Intel Xeon).", "HSE06 single point with band energies (16 atoms, 24 k-points, bands at 6 k-points, spin-polarised): 4.6 min on 32 vCPUs (Intel Xeon).", "PBEsol+U single point, 2 runs (16 atoms, 9 k-points, spin-polarised): 18 s to 2.1 min each on 4 vCPUs (Intel Xeon).", "PBEsol+U search for the lowest filling of the orbitals (16 atoms, 9 k-points, spin-polarised, light settings): 6.0 min on 4 vCPUs (Intel Xeon).", "r²SCAN+rVV10 single point with independent-particle optics, 2 runs (16 atoms, 96 k-points, spin-polarised): 36 s (1 k-point for the optics, 59 empty bands) and 31 min (111 empty bands, k·p interpolation between the k-points) on 16 vCPUs.", "Together these used 14 vCPU-hours."]}}